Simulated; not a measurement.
{"formula": "Sc2ZrZn5", "space_group": "I4/mmm", "property": "Bader charges", "method": {"name": "r²SCAN, with Bader's analysis of the density", "program": "our DFT code", "known_error": "In our tests on over 100 crystals, our DFT code's and VASP's mean charges of an element differed by 0.01 e in the median, and by about 0.3 e at most, in perchlorates, where our DFT code's match a calculation with all the electrons."}, "notes": ["Sites are numbered by element in the order of the structure's list, and are given only where an element's atoms differ by 0.05 e or more.", "A Bader charge is not an oxidation state: in a salt it's usually smaller, and in an alloy it also counts how the atoms share the space.", "Our own script averages the atoms' charges, and gives any maximum of the density on a bond between two like atoms of a non-metal or metalloid to those atoms.", "Electrons between the atoms, as in an electride, count as an atom's unless the density has a maximum there."], "caution": "The crystal's structure or ground state is in some doubt; see the notes after the results.", "structure": {"cell": {"a": 4.518, "c": 13.403}, "sites": [["Sc", "4e", 0, 0, 0.2602], ["Zr", "2a", 0, 0, 0], ["Zn", "2b", 0, 0, 0.5], ["Zn", "8g", 0, 0.5, 0.1188]], "relaxed_in": "r²SCAN", "starting_structure": "a calculated one from the Alexandria database"}, "values": {"mean_charges_e": {"Sc": 1.39, "Zr": 1.27, "Zn": -0.81}, "charges_of_unlike_sites_e": {"Zn1": -0.19, "Zn2": -0.97}, "mean_basin_volumes_Å3": {"Sc": 12.2, "Zr": 15.7, "Zn": 19.4}}, "ground_state": {"method": "r²SCAN", "program": "our DFT code", "energy_above_hull_meV_per_atom": 76, "magnetic_order": "ferromagnetic"}, "notes_on_the_results": {"notes": ["The remaining notes are on the crystal's structure and ground state.", "DFT often gives a metal weak moments that the real one lacks, so this one's may not be real."]}, "run_times": {"this_property": ["Our DFT code, r²SCAN single point with Bader charges (8 atoms, 800 k-points, spin-polarised): 63 s on 4 vCPUs (AMD EPYC)."]}}